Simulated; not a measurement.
{"formula": "GaAl3P4", "space_group": "P-43m", "property": "a dopant's or impurity's charge states, levels and formation energy", "of": {"defect": "C on P's site"}, "series": ["Guests on P's site in GaAl3P4 (P-43m)", "C on P's site in different crystals"], "results": {"r²SCAN": {"method": {"name": "r²SCAN supercell at one k-point, searched from several starting structures in PBEsol, corrected for its size, and set against HSE06's band edges, with the energies of the states that are stable or nearly so from a larger supercell of 96 atoms", "program": "VASP 6.6.1 for the supercells and the alignment of the band edges, and our DFT code for the host's permittivities, gap in HSE06 and competing phases, with our own scripts for the search, the relaxations and the size correction", "known_error": "As it's run here, 23 levels of single acceptors were 0.20 eV from measured ones on average, or 48% of their mean depth, and mostly too deep. It gave no value for 1 more, which may be the harder ones. The tests of the method as it's run here weren't blind: the calculation, and our rules for which values count, were refined after results on those cases had been seen, though nothing was fitted to them. With earlier builds and no larger supercell, a blind test missed our pass mark on 15 acceptors, whose depths were 0.20 eV from measured ones on average (75% of the mean depth), and mostly too large. Formation energies were checked only for 8 interstitial 3d metals in Si, and were 0.43 eV (16%) from measured ones on average, and mostly too low.", "formation_energies": "They are VASP's, all lowered by 0.01 eV, which is our DFT code's difference from it on single points at a charge of −1, each with its own elements. That is because VASP's PAW files here are lighter."}, "values": {"host_band_gap_in_HSE06_eV": 2.31, "stable_charges": [0, -1], "transition_levels": [{"charges": "0/-1", "rests_on": "a hydrogen-like model with r²SCAN's band mass", "above_valence_band_eV": 0.12, "below_conduction_band_eV": 2.19, "kind": "shallow acceptor"}], "formation_energy_with_fermi_level_at_valence_band_top_eV": {"0": 2.24, "-1": 2.36}, "formation_energy_with_fermi_level_in_mid_gap_eV": 1.21, "growth_for_these_energies": {"favours_the_defect": "most", "chemical_potentials_from_elements_at_0_K_eV": {"C": 0.0, "P": -1.05}, "in_equilibrium_with": ["elemental C", "elemental Ga", "solid GaP from the Materials Project"]}}, "bader_charges": {"method": "Bader's partition of r²SCAN's density in our DFT code, on VASP's structures and spins, in units of e. They are usually much smaller than formal charges.", "by_the_cell's_charge": {"−1": {"guest": -2.56, "atom_that_it_replaces": -1.89, "nearest_neighbours": [{"element": "Ga", "count": 1, "mean_charge": 1.02, "in_the_perfect_crystal": 0.93}, {"element": "Al", "count": 3, "mean_charge": 2.23, "in_the_perfect_crystal": 2.21}]}}}, "second_code": {"method": "Our DFT code repeated the stable states in r²SCAN as single points on VASP's structures and spins, with its own PAW files and its own energies of the elements. It then searched each for a lower electronic state, with the spin free and the atoms held. The structures, the band edges, any change in a larger supercell and any hydrogen-like estimate are taken from the first calculation, so those aren't checked.", "formation_energy_from_the_elements_in_mid_gap": {"VASP_eV": 2.27, "dft_eV": 2.26, "difference_as_percent": -0.3}, "search_by_charge": {"−1": "It found no state more than 0.05 eV lower."}}}, "HSE06": {"method": {"name": "HSE06 supercell at one k-point, with the atoms relaxed from where r²SCAN left them after a search in PBEsol, and corrected for its size, with r²SCAN's changes of energy in a larger supercell of 96 atoms", "program": "Our DFT code, after the semilocal runs in VASP 6.6.1, with our own scripts for the search, the relaxations and the size correction", "known_error": "As it's run here, 22 levels of single acceptors were 0.12 eV from measured ones on average, or 29% of their mean depth. It gave no value for 2 more, which may be the harder ones. The tests of the method as it's run here weren't blind: the calculation, and our rules for which values count, were refined after results on those cases had been seen, though nothing was fitted to them."}, "values": {"host_band_gap_eV": 2.31, "stable_charges": [0, -1], "transition_levels": [{"charges": "0/-1", "rests_on": "a hydrogen-like model with r²SCAN's band mass", "above_valence_band_eV": 0.12, "below_conduction_band_eV": 2.19, "kind": "shallow acceptor"}]}}, "DD-RSH-CAM": {"method": {"name": "DD-RSH-CAM supercell at one k-point, with the atoms relaxed from where r²SCAN left them after a search in PBEsol, and corrected for its size, with r²SCAN's changes of energy in a larger supercell of 96 atoms", "program": "Our DFT code, after the semilocal runs in VASP 6.6.1, with our own scripts for the search, the relaxations and the size correction", "known_error": "As it's run here, 20 levels of single acceptors were 0.53 eV from measured ones on average, or 122% of their mean depth, and mostly too deep. We count that as a miss. It gave no value for 4 more, which may be the harder ones. The tests of the method as it's run here weren't blind: the calculation, and our rules for which values count, were refined after results on those cases had been seen, though nothing was fitted to them."}, "values": {"host_band_gap_eV": 2.46, "stable_charges": [0, -1], "transition_levels": [{"charges": "0/-1", "rests_on": "a hydrogen-like model with r²SCAN's band mass", "above_valence_band_eV": 0.12, "below_conduction_band_eV": 2.34, "kind": "shallow acceptor"}]}}}, "agreement": "The functionals r²SCAN, HSE06 and DD-RSH-CAM agree that this defect can turn negative (an acceptor level), and that it is stable at a charge of 0 and −1. A level counts here however deep it is, and needn't dope the crystal. The one level that can be compared is (0/−1): r²SCAN, HSE06 and DD-RSH-CAM make it shallow by the same hydrogen-like model, and differ by under 1% of the gap. These results aren't independent: the hybrids start from r²SCAN's structures and spins, or from each other's, and try no other charge, and r²SCAN takes HSE06's band edges.", "formation_energy_from_the_elements_in_mid_gap": {"about": "The guest comes from its element at 0 K, and any atom that it replaces returns to its own, so no compound limits their chemical potentials. The Fermi level is in the middle of HSE06's gap, and each method has its own lowest charge there. The elements have r²SCAN's structures and magnetic orders in each method, but for weak moments and moves worth under 0.05 eV, and any change that r²SCAN found in a larger supercell is added in each. Unless it's noted otherwise, the r²SCAN and rev-vdW-DF2 values are VASP's, shifted by our DFT code's difference from it on single points in r²SCAN. The HSE06 value comes from the same code and supercells as its levels, with no dispersion forces. The rev-vdW-DF2 value comes from single points in VASP on r²SCAN's structures and spins, at each charge within 0.5 eV of the lowest in r²SCAN. HSE06's and rev-vdW-DF2's formation energies haven't been checked against measurements.", "r²SCAN": {"program": "VASP, shifted towards our DFT code", "charge": -1, "energy_eV": 2.26}, "HSE06": {"program": "our DFT code", "charge": -1, "energy_eV": 2.37, "by_charge_with_fermi_level_at_valence_band_top_eV": {"−1": 3.52}}, "rev-vdW-DF2": {"program": "VASP, shifted towards our DFT code", "charge": -1, "energy_eV": 1.93}, "agreement": {"on_the_sign": "they agree", "spread_eV": 0.44, "spread_as_percent_of_the_mean_size": 20}}, "explaining_quantities": {"about": "These are for the first supercell, and the charges that came out stable, except those whose energy is only an estimate. Each functional relaxes from the last one's structure, and stops once it's predicted to gain under 8 meV more (16 in r²SCAN, after its first step), so distances may be a few hundredths of an Å off its own minimum, or still the last one's. One k-point can split bonds that should be equal, by as much as 6% for a soft centre in a narrow gap, and so a splitting of that size doesn't show a real distortion. A guest's move off its site may be false too. Orbitals are Kohn–Sham ones at the supercell's one k-point, which misses the band edges, and count from that functional's own valence-band top with no correction for the cell's charge, so they aren't transition levels. The nearest atoms needn't all be bonded.", "host_band_edges_on_r²SCAN's_structure_with_the_mean_potentials_aligned": {"r²SCAN": {"valence_band_top_eV": 0.0, "conduction_band_bottom_eV": 1.94}, "HSE06": {"valence_band_top_eV": -0.29, "conduction_band_bottom_eV": 2.02}}, "host_static_permittivity_in_r²SCAN_principal_values": [10.0, 10.0, 10.0], "r²SCAN": {"moments_and_shares": "within VASP's atomic spheres", "nearest_atoms_of_the_replaced_atom_Å": {"Al": [2.37, 2.37, 2.37], "Ga": [2.37]}, "by_charge": {"-1": {"no_atom_moved_in_this_functional": true, "nearest_atoms_Å": {"Al": [2.0, 2.0, 2.02], "Ga": [2.04]}, "guest_off_its_site_Å": 0.03, "largest_move_of_a_host_atom_Å": 0.36, "the_cell's_moment_μB": 0, "highest_filled_orbital": {"eV": -0.33, "percent_on_the_guest": 2}, "lowest_empty_orbital": {"eV": 2.44, "percent_on_the_guest": 0}}}}, "HSE06": {"moments_and_shares": "Hirshfeld's and Voronoi's, in our DFT code", "nearest_atoms_of_the_replaced_atom_Å": {"Al": [2.37, 2.37, 2.37], "Ga": [2.37]}, "by_charge": {"-1": {"nearest_atoms_Å": {"Al": [2.0, 2.01, 2.01], "Ga": [2.04]}, "guest_off_its_site_Å": 0.02, "largest_move_of_a_host_atom_Å": 0.36, "the_cell's_moment_μB": 0, "highest_filled_orbital": {"eV": -0.37, "percent_on_the_guest": 2}, "lowest_empty_orbital": {"eV": 2.84, "percent_on_the_guest": 1}}}}, "DD-RSH-CAM": {"moments_and_shares": "Hirshfeld's and Voronoi's, in our DFT code", "nearest_atoms_of_the_replaced_atom_Å": {"Al": [2.37, 2.37, 2.37], "Ga": [2.38]}, "by_charge": {"-1": {"nearest_atoms_Å": {"Al": [2.0, 2.0, 2.01], "Ga": [2.05]}, "guest_off_its_site_Å": 0.02, "largest_move_of_a_host_atom_Å": 0.36, "the_cell's_moment_μB": 0, "highest_filled_orbital": {"eV": -0.36, "percent_on_the_guest": 2}, "lowest_empty_orbital": {"eV": 3.01, "percent_on_the_guest": 1}}}}}, "structure": {"host": {"relaxed_in": "r²SCAN", "relaxed_by": "our DFT code", "cell": {"a": 5.473}, "sites": [["Ga", "1a", 0, 0, 0], ["Al", "3c", 0, 0.5, 0.5], ["P", "4e", 0.2502, 0.2502, 0.2502]], "starting_structure": "an ordered model of a disordered alloy, made by putting other elements into a structure from the Materials Project or the Crystallography Open Database and relaxing it with the learned potential PET-OMat"}, "defect_in_r²SCAN": {"supercell_vectors_Å": [[-5.473, -5.473, 5.473], [-5.473, 5.473, 5.473], [-5.473, 0.0, -10.945]], "the_16_nearest_atoms_from_the_guest_by_charge_Å": {"-1": [["Al", 1.14, -1.17, 1.15], ["Al", 1.15, 1.15, -1.17], ["Al", -1.19, 1.15, 1.15], ["Ga", -1.18, -1.18, -1.18], ["P", 2.66, -0.02, 2.66], ["P", 2.66, 2.67, -0.03], ["P", -0.05, 2.67, 2.66], ["P", 2.65, -2.69, 0.0], ["P", -0.01, -2.69, 2.66], ["P", 0.01, 2.66, -2.69], ["P", 2.66, 0.02, -2.71], ["P", -2.7, 2.67, 0.01], ["P", -2.71, 0.01, 2.68], ["P", -0.03, -2.69, -2.7], ["P", -2.7, -2.69, -0.02], ["P", -2.71, -0.02, -2.69]]}}}, "notes": {"on all the methods": ["Charges from +3 to −1 were calculated, in a supercell of 48 atoms whose images lie 9.5 Å apart. There, at one mean-value k-point, away from Γ, VASP relaxed 32 defect structures with PBEsol, and then, with r²SCAN, the best at each charge that the defect held. A relaxation stops, often at its first step in the second functional, once it is predicted to gain under 4 meV more in the first or 8 meV in the second (16 after its first step), and that gain is counted. One that runs out of steps may have up to 50 meV left. The size correction (after Kumagai and Oba) uses a static permittivity of 10.0. Of the structures in PBEsol, 4 began from random distortions, at a charge of −1. Where PBEsol left other forms near the best there, the lowest few were relaxed in r²SCAN too. Last, three in PBEsol began from the best structure of a nearby charge. That stage found no clearly lower state that is counted.", "Only the nearest neighbours are listed, so longer bonds may be left out.", "Every value leaves out spin–orbit coupling, which in r²SCAN narrows the host's gap by 0.02 eV (1%).", "The host was relaxed with its symmetry kept. On a coarser k-mesh that both codes took, VASP's gap with the supercell's PAW files differs from our DFT code's in HSE06 by +0.003 eV (+0.1%), and in DD-RSH-CAM by +0.009 eV (+0.4%).", "DD-RSH-CAM's share of exact exchange comes from the electronic permittivity in r²SCAN, and wasn't made self-consistent. Fitted to the screening in the random-phase approximation on r²SCAN's bands, its inverse range is 1.24 Å⁻¹.", "The search can still miss a lower structure. In 91 settled defects of a random sample, twelve further random starting structures at each charge that they held lowered the least energy at some Fermi level by over 0.1 eV in 11, in r²SCAN's first supercell. The median of those falls was 0.4 eV (17% of the gap), and the largest 1.9 eV. Counting unstable charges too, 27 of 424 states fell by over 0.1 eV. This record's values include no such further random structures.", "To scale any error here, 0.1 eV is 4.3% of this crystal's gap in HSE06. The tests and other runs of ours that the methods' notes cite mostly used earlier builds of the programs."], "on r²SCAN": ["Aligned by the mean electrostatic potential, HSE06's valence-band top lies 0.29 eV below r²SCAN's, and its conduction-band bottom 0.08 eV above r²SCAN's, whose gap is 1.94 eV with the supercell's settings. Unless it is said below, a deep level stays put while those edges move, so its depth changes by that edge's shift.", "With r²SCAN, VASP also relaxed the states that are stable or nearly so in a larger supercell, of 96 atoms whose images lie 13.4 Å apart, and corrected them likewise. That changed their energies by −0.02 eV at −1. The results include those changes, while the structures are the first cell's. Any other charge takes the change of the nearest one that was repeated. Counting from the valence-band top, the first cell alone gave (0/−1) shallow, about 0.12 eV from the valence-band top by a hydrogen-like model.", "The level (0/−1) is shallow: no deeper state of its hole was found by a search that began in PBEsol, and a hydrogen-like model with a calculated band mass of 0.87 free-electron masses binds it by roughly 0.12 eV.", "At a charge of −1, it has 3 Al at 2.01 Å and 1 Ga at 2.04 Å, where P had 1 Ga at 2.37 Å and 3 Al at 2.37 Å.", "These energies put the crystal 3 meV per atom above its competing phases of other formulas, which is within the functional's error, so it is taken as level with them, which narrows the chemical potentials' range or fixes them.", "With the Fermi level at the valence-band top, the formation energy is 3.57 eV at a charge of +3, 3.27 eV at +2 and 3.15 eV at +1. By these runs those charges are never stable, and in a larger cell the defect may not keep them.", "The chemical potentials rest on energies at 0 K in r²SCAN, by our DFT code, of the elements, the host and any competing phases, each relaxed within its symmetry and searched for lower magnetic states in small cells. Those phases were picked from lists of known and predicted crystals by earlier calculations and learned potentials' estimates, so one may have been missed. Unmeasured cells that seem to be only the host with a little of the guest weren't counted."], "on HSE06": ["Our DFT code then relaxed the perfect cell and six of the defect's structures in HSE06, on the same lattice. The perfect cell's atoms hardly moved. The valence-band top and the gap of 2.31 eV are HSE06's by our DFT code for the crystal's own cell, whose atoms were relaxed likewise, but on a k-mesh and with its symmetry kept. That hardly changed the gap.", "At each structure's end our DFT code searched for a lower electronic state, with the net spin free. The atoms were held in that search, so it can miss a state that is lower only once they have moved. For the states that count it found none more than 0.03 eV lower.", "With r²SCAN, VASP also relaxed the states that are stable or nearly so in a larger supercell, of 96 atoms whose images lie 13.4 Å apart, and corrected them likewise. That changed their energies by −0.02 eV at −1. HSE06 wasn't run in that cell, and its energies at those charges are given the same changes. Any other charge takes the change of the nearest one that was repeated.", "As the Fermi level rises through the gap, the defect's charge goes from 0 to −1. (0/−1) is shallow: no deeper state of its hole was found, and a hydrogen-like model with a calculated band mass of 0.87 free-electron masses binds it by roughly 0.12 eV. No positive state was found to be stable in the gap (though the crossing (+1/−1) lies only 0.37 eV inside the valence band).", "Counting from the valence-band top, the study from r²SCAN's energies, in the same gap, has (0/−1) shallow, about 0.12 eV from the valence-band top by a hydrogen-like model.", "At a charge of −1, it has 3 Al at 2.01 Å and 1 Ga at 2.04 Å, where P had 1 Ga at 2.37 Å and 3 Al at 2.37 Å.", "The defect's own relaxation in HSE06 gained 0.01 eV at +3, 0.01 eV at +2, 0.00 eV at +1, 0.01 eV at 0 and 0.00 eV at −1.", "These further numbers aren't settled. Another state at a charge of 0 isn't counted, since some of the charge is in a band. If it is counted, then by HSE06's own states, at +3, +2, +1, 0 and −1, (0/−1) lies 0.11 eV inside the valence band. The energy of so spread a hole depends on the cell. At its one k-point, the perfect crystal's highest filled level lies 0.52 eV below the valence-band top, and the hole gains up to 0.13 eV by exchange with itself.", "A shallow level's depth isn't the hybrid's own, since the model takes the mass and permittivity that the study in r²SCAN used."], "on DD-RSH-CAM": ["Our DFT code then relaxed the perfect cell and six of the defect's structures in DD-RSH-CAM, on the same lattice. The perfect cell's atoms moved by up to 0.01 Å, which gained 0.01 eV, and the defect's structures were given the same moves beforehand. The valence-band top and the gap of 2.46 eV are DD-RSH-CAM's by our DFT code for the crystal's own cell, whose atoms were relaxed likewise, but on a k-mesh and with its symmetry kept. That widened the gap by 0.01 eV. DD-RSH-CAM's share of exact exchange falls from 100% at short range to 13% at long range, which is the inverse of the crystal's electronic permittivity, and is half way between at 0.4 Å.", "At each structure's end our DFT code searched for a lower electronic state, with the net spin free. The atoms were held in that search, so it can miss a state that is lower only once they have moved. For the states that count it found none more than 0.03 eV lower.", "With r²SCAN, VASP also relaxed the states that are stable or nearly so in a larger supercell, of 96 atoms whose images lie 13.4 Å apart, and corrected them likewise. That changed their energies by −0.02 eV at −1. DD-RSH-CAM wasn't run in that cell, and its energies at those charges are given the same changes. Any other charge takes the change of the nearest one that was repeated.", "As the Fermi level rises through the gap, the defect's charge goes from 0 to −1. (0/−1) is shallow: no deeper state of its hole was found, and a hydrogen-like model with a calculated band mass of 0.87 free-electron masses binds it by roughly 0.12 eV. No positive state was found to be stable in the gap (though the crossing (+1/−1) lies only 0.31 eV inside the valence band).", "Counting from the valence-band top, the study from r²SCAN's energies, in HSE06's gap of 2.3 eV, has (0/−1) shallow, about 0.12 eV from the valence-band top by a hydrogen-like model.", "At a charge of −1, it has 3 Al at 2.00 Å and 1 Ga at 2.05 Å, where P had 3 Al at 2.37 Å and 1 Ga at 2.38 Å.", "At a charge of +1 it can rearrange, but the best such structure that was found misses being stable by 0.75 eV where it comes nearest: it has 1 P at 1.97 Å and 3 Al at 2.01 Å, where P had 3 Al at 2.37 Å and 1 Ga at 2.38 Å (of which 1 Ga is now 3.86 Å away), and lies 1.0 Å off the site, and one P atom has moved 1.0 Å towards the defect's site.", "The defect's own relaxation in DD-RSH-CAM gained 0.01 eV at +3, 0.01 eV at +2, 0.01 eV at +1, 0.01 eV at 0 and 0.00 eV at −1.", "These further numbers aren't settled. Another state at a charge of 0 isn't counted, since some of the charge is in a band. If it is counted, then by DD-RSH-CAM's own states, at +3, +2, +1, 0 and −1, (0/−1) lies 0.01 eV above the valence-band top. The energy of so spread a hole depends on the cell. At its one k-point, the perfect crystal's highest filled level lies 0.52 eV below the valence-band top, and the hole gains up to 0.24 eV by exchange with itself.", "A shallow level's depth isn't the hybrid's own, since the model takes the mass and permittivity that the study in r²SCAN used."]}, "run_times": ["HSE06 single point, with a search for lower states, in our DFT code (48 atoms): 295 s on 8 vCPUs (Intel Xeon).", "HSE06 relaxation, with a search for lower states, in our DFT code, 7 runs (48 atoms): 129 to 278 s each on 8 vCPUs (AMD EPYC, Intel Xeon).", "HSE06 band edges of the host in our DFT code, 2 runs (8 atoms): 9 to 33 s each on 16 vCPUs (AMD EPYC, Intel Xeon).", "HSE06 relaxation of the host's own cell in our DFT code (8 atoms): 13 s on 8 vCPUs (AMD EPYC).", "DD-RSH-CAM single point, with a search for lower states, in our DFT code (48 atoms): 145 s on 8 vCPUs (AMD EPYC).", "DD-RSH-CAM relaxation, with a search for lower states, in our DFT code, 7 runs (48 atoms): 127 to 680 s each on 8 vCPUs (AMD EPYC, Intel Xeon).", "DD-RSH-CAM band edges of the host in our DFT code, 2 runs (8 atoms): 9 to 14 s each on 16 vCPUs (AMD EPYC).", "DD-RSH-CAM relaxation of the host's own cell in our DFT code (8 atoms): 17 s on 8 vCPUs (AMD EPYC).", "HSE06 single point of a reference in our DFT code, 2 runs (4 atoms): 16 s each on 8 vCPUs (AMD EPYC).", "r²SCAN single point, with a search for lower states, in our DFT code, 2 runs (48 atoms): 42 to 44 s each on 8 vCPUs (Intel Xeon).", "r²SCAN single point of a reference in our DFT code, 2 runs (4 atoms): 3 to 4 s each on 8 vCPUs (AMD EPYC)."]}